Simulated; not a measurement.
{"formula": "Ca3Pd8Pt", "space_group": "R-3m", "property": "Bader charges", "method": {"name": "r²SCAN, with Bader's analysis of the density", "program": "our DFT code", "known_error": "In our tests on over 100 crystals, our DFT code's and VASP's mean charges of an element differed by 0.01 e in the median, and by about 0.3 e at most, in perchlorates, where our DFT code's match a calculation with all the electrons."}, "notes": ["Sites are numbered by element in the order of the structure's list, and are given only where an element's atoms differ by 0.05 e or more.", "A Bader charge is not an oxidation state: in a salt it's usually smaller, and in an alloy it also counts how the atoms share the space.", "Our own script averages the atoms' charges, and gives any maximum of the density on a bond between two like atoms of a non-metal or metalloid to those atoms.", "Electrons between the atoms, as in an electride, count as an atom's unless the density has a maximum there.", "The values leave out spin–orbit coupling."], "structure": {"cell": {"a": 5.34, "c": 26.62}, "sites": [["Ca", "3a", 0, 0, 0], ["Ca", "6c", 0, 0, 0.1404], ["Pd", "6c", 0, 0, 0.3326], ["Pd", "18h", 0.1657, 0.8343, 0.2487], ["Pt", "3b", 0, 0, 0.5]], "relaxed_in": "r²SCAN", "starting_structure": "a calculated one from the Open Quantum Materials Database"}, "values": {"mean_charges_e": {"Ca": 1.42, "Pd": -0.42, "Pt": -0.87}, "charges_of_unlike_sites_e": {"Ca1": 1.46, "Ca2": 1.4, "Pd1": -0.37, "Pd2": -0.44}, "mean_basin_volumes_Å3": {"Ca": 13.4, "Pd": 19.5, "Pt": 22.9}}, "ground_state": {"method": "r²SCAN", "program": "our DFT code", "energy_above_hull_meV_per_atom": 0, "magnetic_order": "none"}, "run_times": {"this_property": ["Our DFT code, r²SCAN single point with Bader charges (12 atoms, 500 k-points): 34 s on 4 vCPUs (AMD EPYC)."]}}